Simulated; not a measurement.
{"formula": "GaN", "space_group": "P6_3mc", "property": "the electronic and static permittivities, Born charges and optical vibrations at Γ", "method": {"name": "the dielectric response, starting from the crystal as relaxed in PBE0", "program": "our DFT code", "run_in": "PBE0", "as_run": ["Our DFT code calculated the response to a field and the vibrations at Γ by perturbation theory in PBE0, for the relaxed crystal."], "by_quantity": ["birefringence: PBE0, of the electrons alone, at long wavelengths; in size", "refractive index: PBE0, of the electrons alone, at long wavelengths"], "in_general": "Perturbation theory gives the electronic permittivity and, except in most magnets, the Born charges. Where it can't take the ground state's functional, another stands in. Harmonic vibrations give the ions' part. Against measurements, r²SCAN's electronic permittivity was typically 5% off (HSE06's 2%), at worst 31% high or 66% low, and the top frequency 3%. Across 120 crystals, r²SCAN's static permittivity was typically 4% off below 20, and 21% above. Our DFT code gives the electrons' response and force constants. A repeat uses VASP. Our own scripts take slopes where runs give only forces or Berry phases, impose symmetry and sum rules, find the modes, and apply Gonze and Lee's formulas."}, "notes": ["Our DFT code calculated the response to a field and the vibrations at Γ by perturbation theory in PBE0, for the relaxed crystal."], "values": {"electronic_permittivity": 5.09, "static_permittivity": 9.5, "refractive_index": 2.255, "birefringence": 0.031, "lowest_optical_vibration_at_Γ_in_cm⁻¹": 145, "highest_vibration_at_Γ_without_the_longitudinal_shift_in_cm⁻¹": 710, "highest_vibration_at_Γ_with_the_longitudinal_shift_in_cm⁻¹": 755}, "structure": {"cell": {"a": 3.184, "c": 5.176}, "sites": [["Ga", "2b", "1/3", "2/3", 0], ["N", "2b", "1/3", "2/3", 0.3772]], "relaxed_in": "PBE0", "starting_structure": "a calculated one from the Materials Project"}, "notes_on_the_results": {"notes": ["Electronic permittivity ε∞, with the ions held: 5.04 in the plane of a and b and 5.18 along c, with a mean of 5.09. Well below the gap and above the vibrations, the mean gives a refractive index of 2.255, and the birefringence is 0.031, with the higher index for a field along c.", "Born charges in e, as means over directions: Ga +2.69, N −2.69. For a shift and a field along c they are +2.77 and −2.77.", "Static permittivity, with the ions free and the cell held: 9.20 in the plane of a and b and 10.2 along c, with a mean of 9.53. Of the 4.45 that the ions add to the mean, 2.78 comes from the vibration at 559 cm⁻¹ (kinetic energy 83% N and 17% Ga) and 1.67 from that at 534 cm⁻¹ (83% N and 17% Ga). The polar vibrations' mean frequency, weighted by what each adds and taken over inverse squares, is 549 cm⁻¹.", "Optical vibrations at Γ, without the longitudinal shift, in cm⁻¹: 145 (×2), 338, 534*, 559* (×2), 569 (×2), 710. Those marked * are infrared-active. The lowest one's kinetic energy is 89% Ga and 11% N, and the highest one's 100% N. With the field that a long polar wave brings, the highest frequency in any direction is 755 cm⁻¹, and that vibration's kinetic energy is 83% N and 17% Ga."]}, "run_times": {"this_calculation": ["Our DFT code, PBE0 DFPT Γ-point phonons with their ground state (4 atoms, 486 k-points): 5.2 min on 16 vCPUs (Intel Xeon).", "Our DFT code, PBE0 single point (4 atoms, 144 k-points): 21 s on 16 vCPUs (Intel Xeon).", "Our DFT code, PBE0 DFPT permittivity and Born charges with their ground state, 2 runs (4 atoms): 65 s (144 k-points) and 88 s (486 k-points) on 16 vCPUs (Intel Xeon).", "Together these used 2.2 vCPU-hours."]}}